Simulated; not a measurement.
{"formula": "C20H12N4S4", "space_group": "P-1", "property": "orbital make-up of the electronic states", "method": {"name": "r²SCAN+rVV10, with Löwdin's projections of the states", "program": "our DFT code", "known_error": "In our tests on 61 crystals, our DFT code and VASP agreed within 0.05 eV on a centre and 1 point on a share nine times in ten, but another choice of orbitals often changes a share by 10 to 60% of itself, and typically moves a centre by 0.1 eV, or by 0.3 for an early metal's d and 0.7 for a metal's p."}, "notes": ["Our DFT code projects the states on free atoms' orbitals, made orthogonal by Löwdin's method, and our own script averages over energy, so counts and shares are approximate.", "A shell's centre is the mean energy of the middle 80% of its filled states, over all its element's atoms, and its marks are the means around their 10% and 90% points. Its count includes its share of the bonds, so a formally empty shell has one too.", "Energies are from the valence-band top, and states are counted down to −12 eV. A shell may have gaps between its marks, so its centre is a mean and needn't be a level. Weight in a distant band can pull a mark far out, and the centre too.", "The shares of the highest filled and the lowest empty state are means over any states that are degenerate with them. Those within 0.3 eV can differ, since a flatter band nearby can outweigh that state.", "The rest of the states lies in shells that aren't named, such as most elements' outer s, or in no orbital, as between the atoms.", "The remaining notes are on the crystal's structure and ground state.", "In a crystal of molecules, the gap in r²SCAN+rVV10 was typically 35 to 45% narrower than by G₀W₀ in our tests."], "caution": "Some of these results are doubtful; see the notes after them.", "values": {"filled_shells": {"C 2p": {"electrons_per_atom": 2.7, "centre_eV": -5.42, "lower_mark_eV": -10.0, "upper_mark_eV": -1.8}, "H 1s": {"electrons_per_atom": 0.7, "centre_eV": -6.41, "lower_mark_eV": -10.2, "upper_mark_eV": -4.0}, "N 2p": {"electrons_per_atom": 3.6, "centre_eV": -4.15, "lower_mark_eV": -10.2, "upper_mark_eV": -1.2}, "S 3p": {"electrons_per_atom": 3.9, "centre_eV": -3.08, "lower_mark_eV": -7.3, "upper_mark_eV": -0.4}}, "shares_within_0.3_eV_of_the_valence_band_top_percent": {"S 3p": 51, "C 2p": 44, "N 2p": 3, "the rest": 2}, "shares_within_0.3_eV_of_the_conduction_band_bottom_percent": {"C 2p": 71, "N 2p": 17, "S 3p": 2, "H 1s": 1, "the rest": 9}, "shares_of_the_highest_filled_state_percent": {"S 3p": 55, "C 2p": 41, "N 2p": 3, "the rest": 2}, "shares_of_the_lowest_empty_state_percent": {"C 2p": 68, "N 2p": 19, "S 3p": 3, "the rest": 10}}, "structure": {"cell": {"a": 8.605, "b": 9.628, "c": 11.373, "alpha": 98.8, "beta": 96.46, "gamma": 89.79}, "sites": [["C", "2i", 0.0129, 0.2055, 0.4899], ["C", "2i", 0.0171, 0.4454, 0.275], ["C", "2i", 0.0395, 0.303, 0.2787], ["C", "2i", 0.0479, 0.8856, 0.3369], ["C", "2i", 0.0642, 0.1497, 0.5941], ["C", "2i", 0.07, 0.5167, 0.8255], ["C", "2i", 0.1, 0.7605, 0.9034], ["C", "2i", 0.129, 0.6209, 0.9169], ["C", "2i", 0.2051, 0.864, 0.3723], ["C", "2i", 0.2427, 0.8124, 0.4796], ["C", "2i", 0.3249, 0.1443, 0.8863], ["C", "2i", 0.3608, 0.874, 0.0574], ["C", "2i", 0.3665, 0.5482, 0.5928], ["C", "2i", 0.3867, 0.4476, 0.6677], ["C", "2i", 0.4065, 0.0432, 0.8183], ["C", "2i", 0.4095, 0.2303, 0.9816], ["C", "2i", 0.4333, 0.9676, 0.1539], ["C", "2i", 0.4355, 0.3957, 0.2018], ["C", "2i", 0.4492, 0.6751, 0.6273], ["C", "2i", 0.4878, 0.475, 0.7732], ["H", "2i", 0.0153, 0.9333, 0.2573], ["H", "2i", 0.0654, 0.5237, 0.3488], ["H", "2i", 0.09, 0.4068, 0.8327], ["H", "2i", 0.1874, 0.1312, 0.6174], ["H", "2i", 0.1955, 0.5955, 0.997], ["H", "2i", 0.1988, 0.1516, 0.8711], ["H", "2i", 0.2959, 0.8897, 0.3203], ["H", "2i", 0.2904, 0.5282, 0.5095], ["H", "2i", 0.3242, 0.3481, 0.6439], ["H", "2i", 0.3452, 0.9693, 0.7466], ["H", "2i", 0.3685, 0.0502, 0.2021], ["H", "2i", 0.4948, 0.6003, 0.165], ["N", "2i", 0.0179, 0.7991, 0.8077], ["N", "2i", 0.1368, 0.7775, 0.5473], ["N", "2i", 0.4365, 0.7764, 0.991], ["N", "2i", 0.4531, 0.2974, 0.2728], ["S", "2i", 0.1573, 0.2502, 0.4029], ["S", "2i", 0.1579, 0.8992, 0.0219], ["S", "2i", 0.302, 0.3548, 0.0697], ["S", "2i", 0.4435, 0.8078, 0.5344]], "relaxed_in": "r²SCAN+rVV10", "starting_structure": "a measured one from the Crystallography Open Database"}, "ground_state": {"method": "r²SCAN+rVV10", "program": "our DFT code", "energy_above_hull_meV_per_atom": 270, "magnetic_order": "none"}, "notes_on_the_results": {"notes": ["What a shell has below the lowest energy that is counted, as in the 2s bands of N, O and F, is left out, so its count can be short. That limit may run through a band here, so the marks and centres of H 1s and N 2p may depend on it."]}, "run_times": {"this_property": ["Our DFT code, r²SCAN+rVV10 single point with density of states (80 atoms, 3×3×3 k-mesh, 210-point k-mesh for the density of states): 5.1 min on 16 vCPUs (Intel Xeon)."]}}